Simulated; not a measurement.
{"series": "Core levels after adsorption of the compounds SiX4 on amorphous Al₂O₃ with 7.2 OH per nm²", "what_changes": "the ligands", "about": "These values are gathered from the members' own records, and the series may have further members that aren't given here. A pair of members is compared in the methods that have both. The methods disagree on it if two put it in opposite orders, each by more than any stated margin, and it's otherwise too close to tell if one is within that margin. Signs are counted likewise. A percentage is null where the mean size is within the margin. Agreement between methods doesn't show that they're right.", "quantities": [{"quantity": "Si 2p3/2 binding energy from the clean face's vacuum level, in eV", "methods_and_checks": ["Plane-wave PAW DFT in VASP 6.6.1, as the difference of total energies with and without a core hole, corrected on a surface for the hole's periodic images. Each functional takes the same structure, which r²SCAN+rVV10 in our DFT code relaxed, mostly from a learned potential's proposal. Each element's binding energies are tied to one measured line, so the functionals' agreement on their size shows little, and it's their changes between members that test them. The runs have a frozen core, and on our test molecules r²SCAN's 2p shifts of Al, Si, P and S were on average 6 to 7% larger than all-electron PySCF's, by up to 0.6 eV, and some metals' were off by as large a share or more. A small shift whose initial- and final-state parts nearly cancel can be off by a larger one. A member with unlike atoms of an element gives the sort that its note names. Unless the quantity names an element, that atom can be of another element from one member to the next, as the one that binds comes first. Outside metals each face has its own zero, its vacuum level, so a change of binding energy between faces includes that of their potentials, and spectra wouldn't show it as it stands. Members can differ in their site and coverage, and their own records have the known errors."], "members": [{"member": "SiF4", "note": "2p3/2 of Si in SiF4, bonded to 4 F, and to O of the surface; its sort is unchecked against measurements", "r²SCAN": 109.56, "HSE06": 109.63, "PBEsol": 109.18}, {"member": "SiCl4", "note": "2p3/2 of Si in SiCl4, bonded to 4 Cl, and to O of the surface; its sort is unchecked against measurements", "r²SCAN": 108.66, "HSE06": 108.75, "PBEsol": 108.37}, {"member": "SiBr4", "note": "2p3/2 of Si in SiBr4, bonded to 4 Br, and to O of the surface; its sort is unchecked against measurements", "r²SCAN": 108.2, "HSE06": 108.31, "PBEsol": 107.96}, {"member": "SiI4", "note": "2p3/2 of Si in SiI4, bonded to 4 I, and to O of the surface; its sort is unchecked against measurements", "r²SCAN": 107.1, "HSE06": 107.25, "PBEsol": 106.96}, {"member": "Si(OEt)4", "note": "2p3/2 of Si in Si(OEt)4, bonded to 4 O; its sort is unchecked against measurements", "r²SCAN": 108.3, "HSE06": 108.36, "PBEsol": 108.08}], "agreement": {"margin": 0.1, "all methods": {"on_each_member's_sign": {"agree": 5, "disagree": 0}, "on_each_pair's_order": {"agree": 9, "disagree": 0, "too_close_to_tell": 1}}, "HSE06 against r²SCAN": {"on_each_member's_sign": {"agree": 5, "disagree": 0}, "on_each_pair's_order": {"agree": 9, "disagree": 0, "too_close_to_tell": 1}, "mean_difference": 0.096, "mean_absolute_difference_as_percent_of_the_mean_size": 0.1, "mean_absolute_difference_in_changes_between_members_as_percent_of_their_mean_size": 4.1}, "PBEsol against r²SCAN": {"on_each_member's_sign": {"agree": 5, "disagree": 0}, "on_each_pair's_order": {"agree": 9, "disagree": 0, "too_close_to_tell": 1}, "mean_difference": -0.254, "mean_absolute_difference_as_percent_of_the_mean_size": 0.2, "mean_absolute_difference_in_changes_between_members_as_percent_of_their_mean_size": 10.2}}}, {"quantity": "shift of the named atom's line from the free molecule's, in eV", "methods_and_checks": ["Plane-wave PAW DFT in VASP 6.6.1, as the difference of total energies with and without a core hole, corrected on a surface for the hole's periodic images. Each functional takes the same structure, which r²SCAN+rVV10 in our DFT code relaxed, mostly from a learned potential's proposal. Each element's binding energies are tied to one measured line, so the functionals' agreement on their size shows little, and it's their changes between members that test them. The runs have a frozen core, and on our test molecules r²SCAN's 2p shifts of Al, Si, P and S were on average 6 to 7% larger than all-electron PySCF's, by up to 0.6 eV, and some metals' were off by as large a share or more. A small shift whose initial- and final-state parts nearly cancel can be off by a larger one. A member with unlike atoms of an element gives the sort that its note names. Unless the quantity names an element, that atom can be of another element from one member to the next, as the one that binds comes first. Outside metals each face has its own zero, its vacuum level, so a change of binding energy between faces includes that of their potentials, and spectra wouldn't show it as it stands. Members can differ in their site and coverage, and their own records have the known errors."], "members": [{"member": "SiF4", "note": "2p3/2 of Si in SiF4, bonded to 4 F, and to O of the surface; counted from free SiF4's Si bonded to 4 F; its sort is unchecked against measurements", "r²SCAN": -2.31, "HSE06": -2.35, "PBEsol": -2.41}, {"member": "SiCl4", "note": "2p3/2 of Si in SiCl4, bonded to 4 Cl, and to O of the surface; counted from free SiCl4's Si bonded to 4 Cl; its sort is unchecked against measurements", "r²SCAN": -1.54, "HSE06": -1.52, "PBEsol": -1.62}, {"member": "SiBr4", "note": "2p3/2 of Si in SiBr4, bonded to 4 Br, and to O of the surface; counted from free SiBr4's Si bonded to 4 Br; its sort is unchecked against measurements", "r²SCAN": -1.45, "HSE06": -1.43, "PBEsol": -1.52}, {"member": "SiI4", "note": "2p3/2 of Si in SiI4, bonded to 4 I, and to O of the surface; counted from free SiI4's Si bonded to 4 I; its sort is unchecked against measurements", "r²SCAN": -1.69, "HSE06": -1.65, "PBEsol": -1.75}, {"member": "Si(OEt)4", "note": "2p3/2 of Si in Si(OEt)4, bonded to 4 O; counted from free Si(OEt)4's Si bonded to 4 O; its sort is unchecked against measurements", "r²SCAN": 0.8, "HSE06": 0.81, "PBEsol": 0.73}], "agreement": {"margin": 0.1, "all methods": {"on_each_member's_sign": {"agree": 5, "disagree": 0}, "on_each_pair's_order": {"agree": 9, "disagree": 0, "too_close_to_tell": 1}}, "HSE06 against r²SCAN": {"on_each_member's_sign": {"agree": 5, "disagree": 0}, "on_each_pair's_order": {"agree": 9, "disagree": 0, "too_close_to_tell": 1}, "mean_difference": 0.01, "mean_absolute_difference_as_percent_of_the_mean_size": 1.7, "mean_absolute_difference_in_changes_between_members_as_percent_of_their_mean_size": 2.6}, "PBEsol against r²SCAN": {"on_each_member's_sign": {"agree": 5, "disagree": 0}, "on_each_pair's_order": {"agree": 9, "disagree": 0, "too_close_to_tell": 1}, "mean_difference": -0.076, "mean_absolute_difference_as_percent_of_the_mean_size": 4.9, "mean_absolute_difference_in_changes_between_members_as_percent_of_their_mean_size": 1.4}}}, {"quantity": "shift from the substrate's own line, of a surface atom that the species has changed, in eV", "methods_and_checks": ["Plane-wave PAW DFT in VASP 6.6.1, as the difference of total energies with and without a core hole, corrected on a surface for the hole's periodic images. Each functional takes the same structure, which r²SCAN+rVV10 in our DFT code relaxed, mostly from a learned potential's proposal. Each element's binding energies are tied to one measured line, so the functionals' agreement on their size shows little, and it's their changes between members that test them. The runs have a frozen core, and on our test molecules r²SCAN's 2p shifts of Al, Si, P and S were on average 6 to 7% larger than all-electron PySCF's, by up to 0.6 eV, and some metals' were off by as large a share or more. A small shift whose initial- and final-state parts nearly cancel can be off by a larger one. A member with unlike atoms of an element gives the sort that its note names. Unless the quantity names an element, that atom can be of another element from one member to the next, as the one that binds comes first. Outside metals each face has its own zero, its vacuum level, so a change of binding energy between faces includes that of their potentials, and spectra wouldn't show it as it stands. Members can differ in their site and coverage, and their own records have the known errors."], "members": [{"member": "SiF4", "note": "1s of surface O bonded to H and Al, and to Si of the species; its sort is unchecked against measurements", "r²SCAN": 3.42, "HSE06": 3.44, "PBEsol": 3.27}, {"member": "SiCl4", "note": "1s of surface O bonded to H and Al, and to Si of the species; its sort is unchecked against measurements", "r²SCAN": 2.8, "HSE06": 2.81, "PBEsol": 2.66}, {"member": "SiBr4", "note": "1s of surface O bonded to H and Al, and to Si of the species; its sort is unchecked against measurements", "r²SCAN": 2.28, "HSE06": 2.3, "PBEsol": 2.17}, {"member": "SiI4", "note": "1s of surface O bonded to H and Al, and to Si of the species; its sort is unchecked against measurements", "r²SCAN": 1.21, "HSE06": 1.22, "PBEsol": 1.15}, {"member": "Si(OEt)4", "note": "2p3/2 of surface Al bonded to 5 O, and to O of the species; its sort is unchecked against measurements", "r²SCAN": 0.76, "HSE06": 0.78, "PBEsol": 0.73}], "agreement": {"margin": 0.1, "all methods": {"on_each_member's_sign": {"agree": 5, "disagree": 0}, "on_each_pair's_order": {"agree": 10, "disagree": 0}}, "HSE06 against r²SCAN": {"on_each_member's_sign": {"agree": 5, "disagree": 0}, "on_each_pair's_order": {"agree": 10, "disagree": 0}, "mean_difference": 0.016, "mean_absolute_difference_as_percent_of_the_mean_size": 0.8, "mean_absolute_difference_in_changes_between_members_as_percent_of_their_mean_size": 0.4}, "PBEsol against r²SCAN": {"on_each_member's_sign": {"agree": 5, "disagree": 0}, "on_each_pair's_order": {"agree": 10, "disagree": 0}, "mean_difference": -0.098, "mean_absolute_difference_as_percent_of_the_mean_size": 4.7, "mean_absolute_difference_in_changes_between_members_as_percent_of_their_mean_size": 4.6}}}]}